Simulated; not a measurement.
{"formula": "Ba6Mn5O15", "space_group": "R32", "property": "band gap", "method": {"name": "HSE06, without phonons or spin–orbit coupling", "program": "dft", "known_error": "In our tests on 44 magnetic insulators of 3d metals, HSE06 missed the measured gap, mostly an edge of absorption, by 0.7 eV on average, and was usually too wide."}, "notes": ["Whether the gap is direct is judged in the zone of the magnetic cell, which is twice as large as the crystal's primitive cell and folds its bands.", "Excitations within a partly filled d shell can absorb light far below this gap.", "The remaining notes are on the crystal's structure and ground state.", "r²SCAN+U can choose the wrong magnetic order, or give one to a crystal that really has none."], "values": {"band_gap_eV": 2.77, "gap_type": "indirect", "least_direct_gap_eV": 2.81, "sizes_of_the_largest_moments_within_atomic_spheres_μB": {"Mn": 4.2}}, "structure": {"cell": {"a": 10.062, "c": 12.893}, "sites": [["Ba", "9d", 0.6467, 0, 0], ["Ba", "9e", 0.3325, 0, 0.5], ["Mn", "3a", 0, 0, 0], ["Mn", "6c", 0, 0, 0.2069], ["Mn", "6c", 0, 0, 0.4041], ["O", "9e", 0.8548, 0, 0.5], ["O", "18f", 0.007, 0.8532, 0.1257], ["O", "18f", 0.0072, 0.1516, 0.6861]], "relaxed_in": "r²SCAN+U (U = 1.7 eV on Mn)", "starting_structure": "a guess, made by putting other elements into another crystal's structure, and relaxing or resizing it with learned potentials"}, "ground_state": {"method": "r²SCAN+U", "program": "dft", "energy_above_hull_meV_per_atom": 1, "band_gap_eV": 1.77, "magnetic_order": "antiferromagnetic"}, "run_times": {"this_property": ["HSE06 single point with band energies (52 atoms, 2×2×2 k-mesh, bands at 2 k-points, spin-polarised): 1.7 min on 32 vCPUs (AMD EPYC)."]}}